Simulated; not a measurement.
{"formula": "RhPd2Pt", "space_group": "P4/mmm", "property": "magnetic moments under pressure", "method": {"name": "r²SCAN, from cells of slightly less and more volume with the shape and atoms relaxed, at 0 K", "program": "dft", "known_error": "In our tests of r²SCAN on three strongly magnetic metals, the net moment's fall with pressure was within 12% of the measured one in two of them, but three times too small in YFe₂, and in 29 crystals whose d ln m/d ln V was 1 or more, another meta-GGA found no magnetic order in half, and typically differed by a factor of two in the rest."}, "notes": ["The values leave out spin–orbit coupling.", "The remaining notes are on the crystal's structure and ground state.", "The magnetic orders were compared without spin–orbit coupling, which is strong on Rh, and can change which is lowest.", "r²SCAN can give a metal moments that are too large, or that the real one lacks, and can choose the wrong order."], "caution": "Some of these results are doubtful; see the notes after them.", "structure": {"cell": {"a": 3.876, "c": 3.946}, "sites": [["Rh", "1a", 0, 0, 0], ["Pd", "2e", 0, 0.5, 0.5], ["Pt", "1c", 0.5, 0.5, 0]], "relaxed_in": "r²SCAN", "starting_structure": "a calculated one from the Alexandria database"}, "values": {"log_moment_slope_with_log_volume": null, "hydrostatic_bulk_modulus_GPa": 206}, "ground_state": {"method": "r²SCAN", "program": "dft", "energy_above_hull_meV_per_atom": 60, "magnetic_order": "ferromagnetic"}, "notes_on_the_results": {"notes": ["With 2% less and more volume (steps of 0.02 in ln V), and the shape and atoms relaxed, in the same magnetic order, the pressure changes by +4.26 and −3.97 GPa, which is a bulk modulus of 206 GPa. Each 1% of volume changes a by 0.29% and c by 0.42%.", "The integral of the spin density's size, which is 0.65 μB per atom, changes by −10.45% when squeezed and by +5.99% when stretched. Those make no single slope, as where the spin state changes. The squeezed side alone gives a d ln m/d ln V of 5.23 and the stretched side 2.99, and neither counts as a result."]}, "run_times": {"this_property": ["r²SCAN relaxation in a fixed cell, 7 runs (4 atoms, 3,528 k-points, spin-polarised, 1 step): 10 to 16 s each on 16 vCPUs (Intel Xeon), summing to 94 s."]}}